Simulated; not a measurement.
{"formula": "CsCr5S8", "space_group": "C2/m", "property": "electronic permittivity and Born charges", "method": {"name": "HSE06 perturbation theory, with the ions held, on the structure from r²SCAN, in its magnetic order", "program": "dft", "known_error": "In our tests of HSE06 on 15 magnetic insulators, beside four in which it gave no value or didn't finish, the electronic permittivity was typically 6% from the measured one, and no crystal's mean error was much over 10%, except in two compounds of Eu, whose values were 20 and 51% too high."}, "notes": ["The indices and the reflectance, at normal incidence, hold well below the gap and above the vibrations, and the polarisability is by Clausius and Mossotti's relation. A single permittivity is a mean over directions, and the single index and the reflectance follow from the mean electronic permittivity. The principal indices are listed lowest first, and the birefringence is their spread.", "Tensors have x along a and y in the plane of a and b, and a Born tensor is that of the atom at its site's listed position, with a row for each direction of the field. An element's sites are numbered in the structure's order.", "The structure's stability wasn't tested in HSE06.", "The remaining notes are on the crystal's structure and ground state.", "r²SCAN can choose the wrong magnetic order, or give one to a crystal that really has none."], "caution": "Some of these results are doubtful; see the notes after them.", "values": {"electronic_permittivity": 7.68, "refractive_index": 2.77, "principal_refractive_indices": [2.61, 2.764, 2.932], "birefringence": 0.322, "reflectance_below_the_gap": 0.221, "electronic_polarisability_Å3_per_formula_unit": 44.5, "electronic_permittivity_tensor": [[7.29, 0, 0.41], [0, 8.6, 0], [0.41, 0, 7.16]], "born_charges_e": [{"site": "Cs", "mean": 1.62, "tensor": [[1.79, 0, -0.07], [0, 1.11, 0], [0.02, 0, 1.94]]}, {"site": "Cr1", "mean": 2.52, "tensor": [[3.57, 0, 0.33], [0, 2.79, 0], [0.31, 0, 1.22]]}, {"site": "Cr2", "mean": 2.38, "tensor": [[2.56, 0, -0.16], [0, 3.09, 0], [-0.12, 0, 1.48]]}, {"site": "Cr3", "mean": 2.56, "tensor": [[1.35, 0, 0.5], [0, 2.92, 0], [0.62, 0, 3.41]]}, {"site": "S1", "mean": -1.86, "tensor": [[-2.41, 0, -0.78], [0, -1.36, 0], [-0.86, 0, -1.79]]}, {"site": "S2", "mean": -2.16, "tensor": [[-1.46, 0, 0.4], [0, -2.97, 0], [0.61, 0, -2.06]]}, {"site": "S3", "mean": -1.45, "tensor": [[-1.07, 0, -0.2], [0, -1.75, 0], [-0.32, 0, -1.55]]}, {"site": "S4", "mean": -1.53, "tensor": [[-1.65, 0, 0.1], [0, -1.88, 0], [-0.09, 0, -1.08]]}]}, "structure": {"cell": {"a": 18.07, "b": 3.516, "c": 8.819, "beta": 105.23}, "sites": [["Cs", "2a", 0, 0, 0], ["Cr", "2d", 0, 0.5, 0.5], ["Cr", "4i", 0.1617, 0, 0.4847], ["Cr", "4i", 0.2055, 0, 0.833], ["S", "4i", 0.0762, 0, 0.6494], ["S", "4i", 0.2597, 0, 0.3403], ["S", "4i", 0.3269, 0, 0.0164], ["S", "4i", 0.4106, 0, 0.6599]], "relaxed_in": "r²SCAN", "starting_structure": "a measured one from the Crystallography Open Database"}, "ground_state": {"method": "r²SCAN", "program": "dft", "energy_above_hull_meV_per_atom": 0, "magnetic_order": "antiferromagnetic"}, "notes_on_the_results": {"notes": ["Where the gap without exact exchange is narrow or closed, as it is here, HSE06's electronic permittivity can be far off.", "The remaining notes are on the crystal's structure and ground state.", "Learned potentials relaxed some other structures of this formula and put them higher, and DFT didn't calculate them, so one may still be lower.", "Without a U, the gap in r²SCAN of a compound with moments on an open d shell can be several times too narrow."]}, "run_times": {"this_property": ["HSE06 single point (28 atoms, 24 k-points, spin-polarised): 2.7 min on 16 vCPUs (Intel Xeon).", "HSE06 DFPT permittivity and Born charges with their ground state (28 atoms, 24 k-points, further k-points of its own for the field's response, spin-polarised): 91 min on 32 vCPUs (Intel Xeon).", "Together these used 49 vCPU-hours."]}}